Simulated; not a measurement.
{"formula": "Rb2SiS3", "space_group": "C2/m", "property": "quasiparticle band gap", "method": {"name": "G₀W₀ from r²SCAN, without phonons or spin–orbit coupling, but for the values that name the coupling", "program": "dft", "known_error": "In our tests on 44 semiconductors without heavy atoms, none an oxide, G₀W₀ from r²SCAN missed the measured band gap by 0.15 eV on average, and was more often too wide."}, "notes": ["Those differ slightly, which adds to the error of any difference between the runs, and can by itself fail a check.", "For the gap with spin–orbit coupling, each band edge is moved as the coupling moves it in r²SCAN.", "Excitons absorb light below this gap: by some tens of meV in a covalent semiconductor, by up to several tenths of an eV in an oxide, and by 1 to 4 eV where molecular ions or separate groups, such as NO₂⁻ or VO₄³⁻, hold them.", "The DFT code gives the quasiparticle levels, and our own scripts extrapolate them in plane waves and k-points and interpolate them onto a denser mesh of k-points.", "Coordinates of k are in the reciprocal axes of the conventional cell."], "structure": {"cell": {"a": 13.145, "b": 6.821, "c": 9.48, "beta": 124.97}, "sites": [["Rb", "4i", 0.0809, 0, 0.3615], ["Rb", "4i", 0.303, 0, 0.1868], ["Si", "4i", 0.3844, 0, 0.8207], ["S", "4g", 0, 0.2627, 0], ["S", "4i", 0.2106, 0, 0.7773], ["S", "4i", 0.389, 0, 0.6059]], "relaxed_in": "r²SCAN+rVV10", "starting_structure": "a measured one from the Crystallography Open Database"}, "values": {"band_gap_eV": 5.14, "gap_type": "indirect", "valence_top_at": "Γ", "conduction_bottom_at": "zone-boundary point k = (1, 0, −0.5)", "least_direct_gap_eV": 5.23, "least_direct_gap_at": "zone-boundary point k = (1, 0, −0.5)", "numerical_error_eV": 0.06, "quasiparticle_weight_at_valence_top": 0.79, "quasiparticle_weight_at_conduction_bottom": 0.82, "gap_between_the_same_states_in_r²SCAN_eV": 3.25, "gap_between_the_same_states_with_bare_exchange_eV": 10.3, "band_gap_with_spin_orbit_eV": 5.14, "least_direct_gap_with_spin_orbit_eV": 5.23}, "ground_state": {"method": "r²SCAN+rVV10", "program": "dft", "energy_above_hull_meV_per_atom": 0, "band_gap_eV": 3.21, "magnetic_order": "none"}, "notes_on_the_results": {"notes": ["G₀W₀ starts from r²SCAN without rVV10, whose gap on this structure is 3.25 eV.", "On 24 k-points, with the screening and the empty bands cut off at 100 eV, G₀W₀'s gap is an unconverged 4.98 eV. Extrapolating the mesh, from 8 and 24 points, changes that by 0.00 eV. Extrapolating the basis, by runs with harder PAW files and cutoffs of up to 260 eV on a coarser mesh, and by a remainder that is fitted to higher cutoffs in small cells, changes it by +0.16 eV. The numerical error is about ±0.06 eV, mostly from the basis.", "Spin–orbit coupling changes r²SCAN's gap by under 0.02 eV."]}, "run_times": {"this_property": ["G₀W₀@r²SCAN quasiparticle energies with their ground state, 2 runs (12 atoms, 831 bands, 100 eV screening cutoff): 32 s (3 k-points) and 76 s (2×2×2 k-mesh) on 4 vCPUs (Intel Xeon).", "G₀W₀@r²SCAN quasiparticle energies with their ground state (12 atoms, 24 k-points, 831 bands, 100 eV screening cutoff): 75 s on 16 vCPUs (Intel Xeon).", "G₀W₀@r²SCAN quasiparticle energies with their ground state, 2 runs (12 atoms, 3 k-points): 3.9 min (891 bands, 105 eV screening cutoff) and 45 min (1,716 bands, 165 eV screening cutoff) on 4 vCPUs (Intel Xeon).", "G₀W₀@r²SCAN quasiparticle energies with their ground state (12 atoms, 3 k-points, 3,355 bands, 260 eV screening cutoff): 11 min on 60 vCPUs (Intel Xeon).", "r²SCAN+rVV10 single point with band energies (12 atoms, 36 k-points, bands at 6 k-points): 8 s on 4 vCPUs (Intel Xeon 6975P-C).", "r²SCAN single point, 2 runs (12 atoms): 17 s (36 k-points) and 31 s (120 k-points) on 4 vCPUs (Intel Xeon).", "r²SCAN single point with band energies, 2 runs (12 atoms, 36 k-points): 11 s (bands at 11 k-points) and 15 s (bands at 69 k-points) on 16 vCPUs (Intel Xeon).", "r²SCAN+SOC single point with band energies (12 atoms, 36 k-points, with a search for the band edges over many further k-points): 15 s on 16 vCPUs (Intel Xeon).", "Together these used 15 vCPU-hours."]}}